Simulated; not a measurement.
{"formula": "FeNi3Pt", "space_group": "P-1", "property": "magnetocrystalline anisotropy and orbital moments", "method": {"name": "r²SCAN with spin–orbit coupling, in the projected form, by second variation, summed by tetrahedra", "program": "dft", "known_error": "On 20 ferromagnetic metals in our tests, given their measured structures and orders, it had the measured easy direction for 16 and the anisotropy constant within a factor of two for 10, but another order can reverse its sign. r²SCAN has no unique form for spins that can tilt. On 60 random magnets with small cells, in the DFT code but with smearing, older PAW data and coarser k-meshes, the spin–orbit part in its multicollinear form, which we trust less, differed from the projected form's by a median of 21%, and had the other sign for 6. In the projected form, second variation came within 10% of self-consistent runs for 56 of the 58 of those that had both."}, "notes": ["The anisotropy field is 2K/M, the magnetic hardness is √(K/μ₀M²), and the bound on the energy product is for a coercivity as large as that field.", "With so heavy an element, second variation can be a third off a self-consistent result.", "The anisotropy is for 0 K, and includes the dipolar energy. We haven't tested the orbital moments against measurements.", "An element's sites are numbered as they come in the structure.", "The remaining notes are on the crystal's structure and ground state.", "r²SCAN puts the magnetic metals Cr, Fe and Co too low in energy beside many of their compounds, so one that has been made can seem unstable, most of all where that element is among its competing phases.", "r²SCAN can give a metal moments that are too large, or that the real one lacks, and can choose the wrong order."], "values": {"anisotropy_constant_MJ_per_m3": 2.0, "anisotropy_energy_meV_per_magnetic_atom": 0.19, "easy_axis": "[1 0.18 −0.33]", "hard_axis": "[−0.40 1 −0.96]", "direction_is_clear_of_the_k_point_error": true, "anisotropy_field_T": 4.5, "magnetic_hardness_parameter": 1.43, "bound_on_the_energy_product_kJ_per_m3": 246, "spin_magnetisation_T": 1.11, "orbital_moments_μB": {"spins along [1 0.18 −0.33]": {"Fe": 0.062, "Ni1": 0.037, "Ni2": 0.037, "Ni3": 0.049, "Pt": 0.099}, "spins along [−0.14 1 0.29]": {"Fe": 0.058, "Ni1": 0.043, "Ni2": 0.04, "Ni3": 0.035, "Pt": 0.1}}}, "structure": {"cell": {"a": 4.435, "b": 4.442, "c": 6.777, "alpha": 70.75, "beta": 71.01, "gamma": 80.65}, "sites": [["Fe", "2i", 0.1733, 0.2367, 0.4447], ["Ni", "2i", 0.254, 0.757, 0.7444], ["Ni", "2i", 0.3579, 0.2447, 0.0504], ["Ni", "2i", 0.4453, 0.7483, 0.3573], ["Pt", "2i", 0.0478, 0.7346, 0.1591]], "relaxed_in": "r²SCAN", "starting_structure": "a calculated one from the Alexandria database"}, "ground_state": {"method": "r²SCAN", "program": "dft", "energy_above_hull_meV_per_atom": 66, "magnetic_order": "ferromagnetic"}, "notes_on_the_results": {"notes": ["Spin–orbit coupling is added to the collinear state by second variation. In r²SCAN the spin moments within atomic spheres are Fe 3.15, Ni1 0.82, Ni2 0.82, Ni3 0.82, Pt 0.38 μB. The magnetic atoms are taken to be those of Fe, Ni1, Ni2 and Ni3.", "The easiest direction is [1 0.18 −0.33]. Spins along [−0.14 1 0.29] cost 0.186 meV per magnetic atom more, and along [−0.40 1 −0.96], the hardest, 0.351. The barrier between the first two is K = 2.00 MJ/m³, to within about 0.08 from the k-points and how they are summed.", "In meV per magnetic atom, the energy along [−0.14 1 0.29] less that along [1 0.18 −0.33] is made of +0.173 from spin–orbit coupling in second variation with smearing, +0.015 from removing the smearing and −0.001 from the dipolar fields between the atoms (without a sample's shape). Half the change in each element's spin–orbit energy is Fe +0.028, Ni −0.073, Pt +0.196. That splits what two elements cause together equally between them, and would add up to the first part if second order were exact.", "Orbital moments are means over a site's atoms, projected on orthogonalised (Löwdin) atomic orbitals, in second variation, and positive where parallel to the atom's spin.", "The dipolar part is summed over the spin density of the run without spin–orbit coupling. It leaves out each atom's field on itself, taking an atom to be all the points that lie nearest to it.", "In its projected form, r²SCAN sees the spin density only along the direction that is being tested, so a tilt of the spins away from that direction has no exchange field.", "The finest k-mesh has 10,935 points. The directions' energies are summed on it by tetrahedra, which have no smearing but converge more slowly with the k-mesh. The density, the spin and orbital moments and the elements' shares have a Gaussian smearing of 0.1 eV. The PAW data and the cutoff, of 627 eV, are the defaults of the DFT code."]}, "run_times": {"this_property": ["r²SCAN single point (10 atoms, 405 k-points, spin-polarised): 37 s on 16 vCPUs (Intel Xeon).", "NumPy and SciPy, dipolar sum over the spin density: 3 s on 16 vCPUs (Intel Xeon).", "r²SCAN single point with force-theorem magnetic anisotropy, continued from the converged state, 2 runs (10 atoms, 405 k-points, spin-polarised): 7.1 min (3,240-point k-mesh for the non-self-consistent bands) and 29 min (10,935-point k-mesh for the non-self-consistent bands) on 16 vCPUs (Intel Xeon).", "Together these used 9.7 vCPU-hours."]}}